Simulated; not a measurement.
{"formula": "Bi3InS6", "space_group": "Cmc2_1", "property": "electric field gradients and quadrupole couplings", "method": {"name": "r²SCAN+rVV10", "program": "dft", "known_error": "In our tests on 74 crystals, 83 quadrupole couplings of various elements lay typically 10% from the measured ones, and within 25% four times in five, though small ones can be far off."}, "notes": ["The gradients are for atoms at rest. Vzz is the tensor's principal value of largest size. A coupling is the size of eQVzz/h, for the isotope's tabulated quadrupole moment Q (Stone, IAEA, INDC(NDS)-0833, 2021, and for Bi arXiv:2503.19488). A site's number counts its element's sites in the structure's order. The gradients are calculated with harder PAW data than usual, which can change the gradients at elements other than Bi by about a tenth.", "Spin–orbit coupling is left out, which can move the gradients at and beside Bi and In. In our tests it moved some heavy elements' by next to nothing, and Bi's in Bi₂Se₃ by over half.", "The remaining notes are on the crystal's structure and ground state.", "Without spin–orbit coupling, the gap in r²SCAN+rVV10 of a compound of Pb, Bi or Po can be far wider than the real one, as it is in PbTe and Bi₂Te₃.", "With spin–orbit coupling a gap in r²SCAN+rVV10 is usually too narrow, so it needn't be nearer the real one than the gap without."], "caution": "Some of these results are doubtful; see the notes after them.", "values": {"sites": {"Bi1": {"Vzz_1e21_V_per_m2": 8.86, "asymmetry": 0.18, "Vzz_axis": "towards a neighbouring S", "isotope": "209Bi", "quadrupole_coupling_size_MHz": 90.4, "highest_NQR_line_MHz": 15.0}, "Bi2": {"Vzz_1e21_V_per_m2": -13.4, "asymmetry": 0.93, "Vzz_axis": "towards a neighbouring S", "isotope": "209Bi", "quadrupole_coupling_size_MHz": 137, "highest_NQR_line_MHz": 21.1}, "In": {"Vzz_1e21_V_per_m2": -8.22, "asymmetry": 0.07, "isotope": "115In", "quadrupole_coupling_size_MHz": 153, "highest_NQR_line_MHz": 25.6}, "S1": {"Vzz_1e21_V_per_m2": 8.56, "asymmetry": 0.28, "isotope": "33S", "quadrupole_coupling_size_MHz": 14.4, "highest_NQR_line_MHz": 7.27}, "S2": {"Vzz_1e21_V_per_m2": 3.36, "asymmetry": 0.08, "isotope": "33S", "quadrupole_coupling_size_MHz": 5.64, "highest_NQR_line_MHz": 2.82}, "S3": {"Vzz_1e21_V_per_m2": 3.84, "asymmetry": 0.76, "isotope": "33S", "quadrupole_coupling_size_MHz": 6.45, "highest_NQR_line_MHz": 3.52}, "S4": {"Vzz_1e21_V_per_m2": -5.22, "asymmetry": 0.37, "isotope": "33S", "quadrupole_coupling_size_MHz": 8.76, "highest_NQR_line_MHz": 4.48}}}, "structure": {"cell": {"a": 11.064, "b": 13.673, "c": 6.662}, "sites": [["Bi", "4a", 0, 0.0997, 0], ["Bi", "8b", 0.1879, 0.3968, 0.0693], ["In", "4a", 0, 0.3024, 0.6058], ["S", "4a", 0, 0.2775, 0.2459], ["S", "4a", 0, 0.4632, 0.7747], ["S", "8b", 0.1617, 0.03, 0.2828], ["S", "8b", 0.1707, 0.2299, 0.7981]], "relaxed_in": "r²SCAN+rVV10", "starting_structure": "a calculated one from the Alexandria database"}, "ground_state": {"method": "r²SCAN+rVV10", "program": "dft", "energy_above_hull_meV_per_atom": 61, "magnetic_order": "none"}, "notes_on_the_results": {"notes": ["By Löwdin's projections, Bi1's p orbital along the axis of Vzz holds 0.69 electrons, and the two across it 0.70 each on average; Bi2's p orbital along the axis of Vzz holds 0.72 electrons, and the two across it 0.69 each on average. These counts move charge from anions to cations, so they compare only between sites with like neighbours, and to about 0.03 electron. In our tests an imbalance of under 0.2 electron followed the gradient poorly.", "Where the asymmetry is near 1, Vzz's sign and axis say little."]}, "run_times": {"this_property": ["r²SCAN+rVV10 single point with electric field gradients (20 atoms, 90 k-points, 800 eV cutoff): 42 s on 16 vCPUs (AMD EPYC).", "r²SCAN+rVV10 single point (20 atoms, 90 k-points): 20 s on 16 vCPUs (AMD EPYC).", "Together these used 17 vCPU-minutes."]}}